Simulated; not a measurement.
{"formula": "PbRe2O8", "space_group": "P31m", "property": "lattice thermal conductivity", "of": {"temperature_K": 600}, "method": {"name": "the phonons' Boltzmann equation with three-phonon, four-phonon and isotope scattering, and wave-like tunnelling between branches, on forces from r²SCAN", "program": "The DFT code, phono3py 4.13 and FourPhonon 1.3, with our own scripts for the force constants", "known_error": "In our tests near 300 K, some in PBEsol, crystals that were too anharmonic for this method or had imaginary modes came out at 0.3 to 4 times the measured value."}, "notes": ["The crystal is taken as perfectly ordered, and any mixing of its elements on one kind of site, as in a solid solution, would usually lower the conductivity, and greatly if their masses differ widely.", "An element's sites are numbered in the order in which the structure lists them.", "Wavevectors q are in the reciprocal axes of the conventional cell.", "The vibrations are calculated without spin–orbit coupling, which can shift them with such heavy atoms.", "The remaining notes are on the crystal's structure and ground state.", "The gap in r²SCAN is typically 20 to 30% too narrow, by our tests.", "With spin–orbit coupling a gap in r²SCAN is usually too narrow, so it needn't be nearer the real one than the gap without."], "caution": "Some of these results are doubtful; see the notes after them.", "values": {"conductivity_W_per_m_K": null}, "structure": {"cell": {"a": 11.362, "c": 4.65}, "sites": [["Pb", "1a", 0, 0, 0], ["Pb", "2b", "1/3", "2/3", 0.4539], ["Re", "3c", 0.2882, 0, 0.4886], ["Re", "3c", 0.6206, 0, 0.9864], ["O", "3c", 0.1426, 0, 0.6037], ["O", "3c", 0.2864, 0, 0.1209], ["O", "3c", 0.6154, 0, 0.6188], ["O", "3c", 0.7669, 0, 0.0894], ["O", "6d", 0.1446, 0.4335, 0.6031], ["O", "6d", 0.1473, 0.6235, 0.1018]], "relaxed_in": "r²SCAN", "starting_structure": "a calculated one from the Materials Project"}, "ground_state": {"method": "r²SCAN", "program": "dft", "energy_above_hull_meV_per_atom": 0, "magnetic_order": "none"}, "notes_on_the_results": {"notes": ["The conductivity isn't settled, since at 600 K the calculated widths of its phonons are on average 39.4% of their frequencies, counting none as over 100%, and we trust this perturbation theory only up to 8%. Without four-phonon scattering, whose calculated rates are unsure once they are so high, the mean width would be 11.8%. The fitted force constants give no imaginary phonon.", "The solution itself came to 0.85 W/(m K), as a mean over directions. That and the figures below may be far off, and count as no values. In our tests, crystals that were too anharmonic mostly came out at 0.4 to 0.9 times their measured conductivities, but CuI at 4 times. The force constants were fitted to the forces in 48 randomly displaced supercells, with Born charges found by perturbation theory with r²SCAN.", "By direction, the solution came to 0.81 W/(m K) in the plane of a and b, and 0.92 along c.", "The heat capacity is 2.37 MJ/(m³ K). In displacements as large as classical thermal motion's, the cubic forces are 20% of the harmonic ones. The strongest bonds set that figure, which says little of a loosely held atom. Over all the modes, most of which carry little heat, the phonons' widths are on average 39.4% of their frequencies, and would be 11.8% without four-phonon scattering. Four-phonon collisions make 53% of the scattering of those that carry the heat.", "Half of the heat is carried by phonons below 37 cm⁻¹, and nine tenths below 354, in a spectrum that reaches 1017 and whose widest gap runs from 369 to 862. Half is carried by free paths of over 0.36 nm, in modes that hold 2.8% of the heat capacity. Half is carried by phonons that are faster than 1.1 km/s, and half by those that live longer than 0.42 ps. These medians follow whichever modes still carry the heat, so more scattering can raise them.", "By frequency, in steps of 50 cm⁻¹ from zero, the shares of the heat are 55, 6, 7, 6, 0, 0, 13 and 8%, with 5% above 400. By branch, counted from the lowest at each wavevector, the first 6 carry 6, 16, 10, 15, 1 and 2%, and the other 93 together 49%.", "These are the 8 modes with the largest shares of the heat on this mesh of 225 wavevectors, each with its number of equivalent wavevectors, its frequency, speed and lifetime, and their joint share: branch 4 at q = (1/5, 0, 0), ×6, 20 cm⁻¹, 2.5 km/s, 2.5 ps, 8.2%; branch 2 at q = (1/5, 0, 0), ×6, 11 cm⁻¹, 1.5 km/s, 5.1 ps, 5.8%; branch 4 at q = (1/5, 0, 1/9), ×12, 24 cm⁻¹, 2.1 km/s, 1.2 ps, 5.4%; branch 2 at q = (1/5, 0, 1/9), ×12, 14 cm⁻¹, 1.6 km/s, 1.4 ps, 4.0%; branch 3 at q = (0, 0, 1/9), ×2, 19 cm⁻¹, 2.2 km/s, 3.1 ps, 3.6%; branch 1 at q = (1/5, 0, 1/9), ×12, 10 cm⁻¹, 1.2 km/s, 0.84 ps, 1.3%; branch 3 at q = (2/5, 0, 1/9), ×12, 23 cm⁻¹, 1.1 km/s, 1.2 ps, 1.1%; branch 2 at q = (1/5, 1/5, 0), ×6, 15 cm⁻¹, 0.93 km/s, 2.9 ps, 1.0%. The modes nearest Γ also stand for the longer waves that the mesh misses, so their shares, and those of the lowest frequencies, depend on the mesh. The four-phonon rates are sampled at random, so the lifetime and share of a mode that is scattered mostly that way can be far off.", "It would be 16% higher without four-phonon scattering, the same with one isotope of each element, and the same by relaxation times, which treat every collision as resisting the flow. Tunnelling between modes gives 92% of it, or 0.78 W/(m K), which is left out of the shares of the heat above. In grains of 100 nm, whose walls scatter every phonon, it is 0.85 W/(m K), or 100% as much. That includes 0.78 W/(m K) of tunnelling, which was calculated again with the walls' scattering added to the modes' widths. Of the heat in those grains, tunnelling aside, half is carried below 38 cm⁻¹ and nine tenths below 354, and the lowest three branches carry 32%. With tunnelling, the conductivity within such a grain is 0.81 W/(m K) along a, 0.81 along b and 0.92 along c. Tunnelling isn't calculated again for the mean values without four-phonon scattering and with one isotope of each element, but is held at 0.78 W/(m K).", "By the fitted force constants, the lowest optical mode at Γ is 18 cm⁻¹, with 45% of its kinetic energy on Re (30% on Re2 and 15% on Re1), 39% on Pb (39% on Pb2) and 17% on O; and the lowest mode of the waves that double the cell, at M, is 15 cm⁻¹, with 54% of its kinetic energy on Re (35% on Re2 and 19% on Re1), 27% on Pb (27% on Pb2) and 19% on O. Under 40 cm⁻¹ the fit can be off by tens of cm⁻¹, and can hide a weak instability. A mode can be low because its atoms are heavy, so these shares needn't show which atom is held most loosely.", "At 600 K its phonons are strongly damped. Heat then also shifts their frequencies, which is left out, and can change the value by a third or more. The widths and the four-phonon share may be too high, and the conductivity too low, since the crystal has stiff bonds, with phonons up to 1017 cm⁻¹, and where such bonds swing, as in a molecular ion, this method can overstate four-phonon scattering.", "A separate calculation of its harmonic spectrum, by frozen waves, found no imaginary mode at its own wavevectors.", "The remaining notes are on the crystal's structure and ground state.", "The ground state's band edges weren't searched for again with spin–orbit coupling, so its gap with that may be too wide."]}, "run_times": {"this_property": ["Drawing of randomly displaced supercells: 3 s on 4 vCPUs (AMD EPYC).", "r²SCAN single point, 50 runs: from 7 s (132 atoms, 1 k-point) to 44 s (165 atoms, 4 k-points) on 16 vCPUs (AMD EPYC), summing to 17 min.", "r²SCAN single point, 2 runs (99 atoms, 1 k-point): 15 s each on 4 vCPUs (AMD EPYC).", "r²SCAN DFPT permittivity and Born charges with their ground state (33 atoms, 20 k-points, further k-points of its own for the field's response): 22 s on 16 vCPUs (AMD EPYC).", "phono3py and FourPhonon, phonon Boltzmann transport with three-phonon scattering and randomly sampled four-phonon processes, after a fit of force constants to given forces (33 atoms, 225 three-phonon q-points): 9.1 min on 16 vCPUs (AMD EPYC).", "Together these used 7.2 vCPU-hours."]}}